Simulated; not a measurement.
{"formula": "Rb2HgZrCl6", "space_group": "R-3", "property": "orbital make-up of the electronic states", "method": {"name": "r²SCAN+rVV10, with Löwdin's projections of the states", "program": "our DFT code", "known_error": "In our tests on 61 crystals, our DFT code and VASP agreed within 0.05 eV on a centre and 1 point on a share nine times in ten, but another choice of orbitals often changes a share by 10 to 60% of itself, and typically moves a centre by 0.1 eV, or by 0.3 for an early metal's d and 0.7 for a metal's p."}, "notes": ["Our DFT code projects the states on free atoms' orbitals, made orthogonal by Löwdin's method, and our own script averages over energy, so counts and shares are approximate.", "A shell's centre is the mean energy of the middle 80% of its filled states, over all its element's atoms, and its marks are the means around their 10% and 90% points. Its count includes its share of the bonds, so a formally empty shell has one too.", "Energies are from the valence-band top, and states are counted down to −17 eV. A shell may have gaps between its marks, so its centre is a mean and needn't be a level. Weight in a distant band can pull a mark far out, and the centre too.", "The shares of the highest filled and the lowest empty state are means over any states that are degenerate with them. Those within 0.3 eV can differ, since a flatter band nearby can outweigh that state.", "These states are calculated without spin–orbit coupling, which would split Hg 5d and Rb 4p.", "The remaining notes are on the crystal's structure and ground state.", "The gap of a halide in r²SCAN+rVV10 is typically 25 to 35% too narrow, by our tests."], "caution": "Some of these results are doubtful; see the notes after them.", "values": {"filled_shells": {"Rb 4p": {"electrons_per_atom": 6.0, "centre_eV": -10.13, "lower_mark_eV": -10.2, "upper_mark_eV": -10.1}, "Hg 5d": {"electrons_per_atom": 10.0, "centre_eV": -4.32, "lower_mark_eV": -4.5, "upper_mark_eV": -3.9}, "Zr 4d": {"electrons_per_atom": 2.4, "centre_eV": null, "lower_mark_eV": null, "upper_mark_eV": -3.0}, "Cl 3p": {"electrons_per_atom": 5.5, "centre_eV": -2.73, "lower_mark_eV": -4.0, "upper_mark_eV": -1.8}}, "shares_within_0.3_eV_of_the_valence_band_top_percent": {"Cl 3p": 23, "Zr 4d": 3, "the rest": 74}, "shares_within_0.3_eV_of_the_conduction_band_bottom_percent": {"Zr 4d": 77, "Cl 3p": 16, "the rest": 7}, "shares_of_the_highest_filled_state_percent": {"Cl 3p": 28, "the rest": 72}, "shares_of_the_lowest_empty_state_percent": {"Zr 4d": 72, "Cl 3p": 9, "the rest": 20}}, "structure": {"cell": {"a": 8.32, "c": 16.011}, "sites": [["Rb", "6c", 0, 0, 0.2348], ["Hg", "3a", 0, 0, 0], ["Zr", "3b", 0, 0, 0.5], ["Cl", "18f", 0.0192, 0.2525, 0.5887]], "relaxed_in": "r²SCAN+rVV10", "starting_structure": "a calculated one from the Alexandria database"}, "ground_state": {"method": "r²SCAN+rVV10", "program": "our DFT code", "energy_above_hull_meV_per_atom": 103, "magnetic_order": "none"}, "notes_on_the_results": {"notes": ["Part of Zr 4d lies far down, among the s bands, which pull its lower mark down to −13.3 eV, and can pull its centre too, which comes out at −4.45 eV, so neither is given as a value.", "The highest energy at which Rb 4p holds most of the states is −10.07 eV, and the next band begins 5.50 eV above that.", "The rest of the states lies in shells that aren't named, such as most elements' outer s, or in no orbital, as between the atoms. At the valence-band top it is so large that the named shells are a poor description. Most metals' empty p shells aren't projected on, so their neighbours' counts and shares take in part of that weight.", "The remaining notes are on the crystal's structure and ground state.", "The crystal's relaxation moved far from the starting structure.", "The crystal's relaxation began in space group R3 with 10 atoms in the primitive cell, and ended within 0.03 Å of the higher symmetry of space group R-3."]}, "run_times": {"this_property": ["Our DFT code, r²SCAN+rVV10 single point with density of states (10 atoms, 4×4×4 k-mesh, 9×9×9 k-mesh for the density of states): 20 s on 16 vCPUs (Intel Xeon)."]}}